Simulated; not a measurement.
{"material": "amorphous Zr₅₇Hf₃₁Sr₁₂ oxide", "family": "amorphous high-κ oxides", "design": {"base": "Zr", "second": "Hf", "second_percent": 31, "third": "Sr", "third_percent": 12, "fourth": null, "fourth_percent": 0, "nitrogen": 0}, "nominal_atomic_percent": {"Hf": 10.76, "O": 65.28, "Sr": 4.17, "Zr": 19.79}, "method": "One cell of this glass, which learned potentials quenched from the melt and DFT then relaxed. One cell's values scatter about the glass's. Springs kept the hot anions from pairing. So fast a quench leaves more disorder than a real glass has, and the composition may really crystallise or unmix. VASP then calculated the cells in r²SCAN+rVV10 at one k-point, without spin. A cell counts as relaxed if no force is over 0.15 eV/Å. A learned potential proposes how the ions follow a strain or a field, and directions in which it slides are pinned. That can leave one cell's modulus a fifth too high. The moduli are Voigt's averages, an upper bound. Neighbours are counted within 1.32 times the cation's usual distance to its three nearest anions, and their means are over the cations. The mean bond length averages each kind of bond's median. The formation energy is from the elements' crystals and molecules, whose runs had their own cutoff and k-meshes, with no correction. The electrons' responses are plain r²SCAN's. The spectrum is of independent electrons on a finer mesh, with the empty bands raised by HSE06's shift. Tauc's line is fitted where α is 30,000 to 200,000 per cm, and no gap is given where it ends well below the cells' lowest transitions. The index is at 633 nm, from ε∞ in a finite field, with that spectrum's dispersion.", "check_against_measurements": {"summary": "Against measurements on dense films and bulk glasses of oxides and oxynitrides, this method's mean error, and its root-mean-square error in a change, were: density 1% low and 5% (45 cases); Young's modulus 18% low and 21% (29 cases); index 1% high and 3% (34 cases); dielectric constant κ 3% low and 37% (76 cases); Tauc gap 13% low and 23% (31 cases, and 1 with no value). Over amorphous materials of all sorts, they were 1% high and 2% for 50 bond lengths, and 1% high and 13% for 53 coordination numbers. No formation energy or thermal conductivity was compared.", "properties": {"density": {"bar": "met", "least_change_taken_as_resolved": "12%"}, "Young's modulus": {"bar": "missed, with an error in a change of 21% (23% among films), against a bar of 11% and 64% for predicting no change", "least_change_taken_as_resolved": "26%"}, "refractive index": {"bar": "missed, with an error in a change of 4.1% among films, against a bar of 3.5% and 19% for predicting no change", "least_change_taken_as_resolved": "7%"}, "dielectric constant κ": {"bar": "missed, with an error in a change of 37% (45% among films), against a bar of 15% and 90% for predicting no change", "least_change_taken_as_resolved": "57%"}, "Tauc gap": {"bar": "missed, with an error in a change of 23%, against a bar of 9% and 39% for predicting no change", "least_change_taken_as_resolved": "26%"}, "mean bond length": {"bar": "missed, with an error in a change of 2.7% among films, against a bar of 2% and 22% for predicting no change", "least_change_taken_as_resolved": "4%"}, "mean coordination number": {"bar": "missed, with an error in a change of 13% (15% among films), against a bar of 10% and 69% for predicting no change", "least_change_taken_as_resolved": "17%"}}}, "known_limit": "In the comparison with measurements, five of nine films with much La or Zr had a calculated κ of 1.6 to 1.8 times the measured one, though two of LaLuO₃ had a third too little. So a rise in κ that comes from adding either may not be real.", "atoms_in_the_cell": {"Hf": 11, "O": 66, "Sr": 4, "Zr": 20}, "density_g_per_cm3": 6.207, "youngs_modulus_gpa": 122.734, "mean_coordination": 6.514, "mean_bond_length_angstrom": 2.187, "formation_energy_ev_per_atom": -3.648, "static_dielectric_constant": 17.837, "refractive_index": 2.042, "tauc_gap_ev": 5.128, "bulk_modulus_gpa": 108.46, "shear_modulus_gpa": 46.795, "electronic_dielectric_constant": 4.038, "hse06_gap_between_levels_at_gamma_ev": 5.033, "failures": [], "structure_from_the_learned_potential": {"cubic_cell_side_angstrom": 11.174, "positions_angstrom": {"Hf": [[9.043, 6.362, 6.228], [4.343, 10.958, 3.773], [4.724, 0.243, 7.003], [2.023, 9.526, 6.452], [10.984, 5.843, 3.533], [5.283, 11.093, 0.06], [1.318, 6.328, 6.348], [2.892, 5.482, 9.211], [9.93, 3.425, 5.037], [3.023, 1.71, 1.355], [5.047, 5.216, 6.22]], "O": [[10.657, 7.334, 5.051], [8.449, 8.741, 0.258], [5.154, 0.161, 2.024], [5.915, 9.597, 6.552], [5.486, 3.833, 4.809], [2.667, 8.696, 2.023], [10.89, 3.888, 3.132], [2.187, 1.66, 9.512], [6.704, 3.911, 7.043], [4.112, 2.093, 7.274], [9.164, 1.627, 10.329], [6.033, 4.616, 10.826], [10.682, 6.7, 7.544], [3.289, 10.84, 5.613], [3.628, 9.776, 7.939], [3.062, 5.271, 6.091], [10.07, 9.407, 2.8], [2.299, 7.89, 5.192], [7.268, 9.287, 8.916], [0.176, 1.978, 5.353], [9.946, 8.976, 9.236], [4.745, 8.987, 3.966], [1.279, 5.121, 8.145], [5.29, 7.14, 6.985], [10.244, 6.733, 1.937], [7.233, 0.117, 11.133], [3.027, 11.089, 0.288], [5.5, 0.865, 4.988], [9.582, 4.45, 6.788], [1.726, 6.557, 10.611], [9.075, 0.113, 8.331], [7.048, 6.125, 5.501], [0.349, 10.129, 5.496], [9.111, 10.863, 5.706], [4.614, 0.433, 9.23], [3.868, 7.185, 9.438], [1.104, 10.864, 7.86], [8.006, 3.101, 4.152], [10.107, 6.466, 10.06], [8.524, 3.963, 9.38], [3.981, 6.498, 1.4], [2.698, 0.781, 3.1], [4.741, 2.033, 0.171], [11.131, 3.865, 10.302], [1.682, 9.114, 10.32], [6.467, 6.937, 9.65], [4.759, 9.199, 10.643], [8.396, 8.378, 6.324], [10.641, 2.214, 8.215], [7.81, 8.59, 3.881], [10.914, 11.079, 10.915], [6.408, 2.599, 9.268], [1.794, 6.016, 3.183], [3.262, 4.098, 10.569], [6.136, 3.92, 2.202], [4.606, 4.651, 8.329], [3.218, 3.564, 2.155], [0.44, 4.839, 5.354], [9.093, 5.376, 4.36], [6.752, 0.864, 7.247], [1.146, 2.039, 0.896], [8.248, 6.169, 8.146], [4.988, 6.427, 4.262], [7.367, 6.403, 2.29], [8.804, 2.107, 6.366], [1.679, 7.912, 7.723]], "Sr": [[0.902, 10.417, 1.775], [2.254, 3.297, 4.539], [1.118, 4.597, 1.019], [7.378, 2.662, 0.494]], "Zr": [[5.319, 8.341, 8.624], [6.705, 4.884, 8.964], [3.299, 7.333, 3.419], [4.669, 4.606, 1.086], [6.212, 8.027, 5.1], [0.404, 7.77, 9.32], [10.306, 4.845, 8.699], [7.042, 4.985, 3.654], [9.054, 10.67, 10.349], [10.722, 0.714, 6.728], [4.358, 2.575, 9.27], [7.804, 10.191, 7.135], [3.182, 8.013, 0.154], [8.315, 2.13, 8.422], [6.765, 2.413, 5.623], [8.4, 7.615, 9.662], [2.544, 10.845, 9.456], [9.809, 9.226, 4.731], [0.164, 1.901, 10.203], [8.653, 7.902, 2.064]]}}, "structure_relaxed_by_dft": {"cubic_cell_side_angstrom": 11.159, "positions_angstrom": {"Hf": [[9.022, 6.346, 6.237], [4.336, 10.935, 3.769], [4.722, 0.245, 6.991], [2.019, 9.513, 6.446], [10.96, 5.838, 3.53], [5.271, 11.089, 0.046], [1.318, 6.325, 6.319], [2.881, 5.474, 9.21], [9.921, 3.418, 5.026], [3.023, 1.704, 1.359], [5.043, 5.196, 6.213]], "O": [[10.666, 7.317, 5.053], [8.459, 8.749, 0.252], [5.138, 0.16, 2.014], [5.902, 9.595, 6.554], [5.475, 3.814, 4.804], [2.651, 8.693, 2.025], [10.87, 3.881, 3.125], [2.192, 1.666, 9.493], [6.709, 3.888, 7.037], [4.126, 2.111, 7.232], [9.159, 1.629, 10.311], [6.018, 4.616, 10.808], [10.664, 6.67, 7.541], [3.29, 10.826, 5.602], [3.61, 9.762, 7.926], [3.059, 5.273, 6.061], [10.05, 9.401, 2.803], [2.309, 7.896, 5.185], [7.256, 9.278, 8.91], [0.187, 1.979, 5.357], [9.926, 8.964, 9.204], [4.746, 8.964, 3.964], [1.289, 5.113, 8.12], [5.282, 7.126, 6.976], [10.24, 6.727, 1.921], [7.22, 0.118, 11.103], [3.019, 11.073, 0.282], [5.51, 0.845, 4.97], [9.547, 4.427, 6.782], [1.724, 6.541, 10.605], [9.084, 0.123, 8.311], [7.031, 6.098, 5.503], [0.348, 10.121, 5.488], [9.092, 10.843, 5.694], [4.605, 0.438, 9.203], [3.854, 7.178, 9.423], [1.092, 10.853, 7.853], [8.003, 3.106, 4.136], [10.082, 6.455, 10.04], [8.512, 3.964, 9.374], [3.974, 6.493, 1.405], [2.695, 0.783, 3.108], [4.737, 2.028, 0.173], [11.126, 3.871, 10.305], [1.667, 9.095, 10.3], [6.449, 6.936, 9.649], [4.744, 9.195, 10.618], [8.396, 8.36, 6.325], [10.625, 2.26, 8.204], [7.803, 8.555, 3.89], [10.92, 11.058, 10.883], [6.394, 2.593, 9.257], [1.789, 6.01, 3.208], [3.257, 4.089, 10.564], [6.124, 3.914, 2.207], [4.59, 4.648, 8.313], [3.209, 3.558, 2.162], [0.423, 4.825, 5.353], [9.085, 5.381, 4.365], [6.752, 0.87, 7.241], [1.14, 2.028, 0.896], [8.217, 6.164, 8.132], [4.997, 6.405, 4.253], [7.373, 6.384, 2.265], [8.809, 2.085, 6.338], [1.661, 7.9, 7.698]], "Sr": [[0.887, 10.427, 1.785], [2.27, 3.278, 4.56], [1.122, 4.596, 1.037], [7.371, 2.663, 0.488]], "Zr": [[5.303, 8.336, 8.622], [6.695, 4.878, 8.953], [3.303, 7.323, 3.409], [4.658, 4.598, 1.092], [6.198, 8.008, 5.109], [0.384, 7.753, 9.301], [10.311, 4.807, 8.674], [7.039, 4.985, 3.649], [9.047, 10.652, 10.33], [10.699, 0.713, 6.718], [4.34, 2.575, 9.246], [7.797, 10.178, 7.131], [3.166, 8.006, 0.153], [8.298, 2.144, 8.4], [6.761, 2.395, 5.603], [8.38, 7.597, 9.655], [2.522, 10.823, 9.442], [9.8, 9.203, 4.738], [0.159, 1.907, 10.193], [8.646, 7.903, 2.058]]}}, "run_times": ["melt and quench on the learned potential PET-MAD-S 1.6 (with VASP's single points, to correct its pressure), 6 runs (100 to 101 atoms): 5,103 to 11,406 s each on 4 vCPUs (AMD EPYC).", "r²SCAN+rVV10 relaxation in VASP, 6 runs (100 to 101 atoms): 336 to 1,282 s each on 16 vCPUs (AMD EPYC).", "r²SCAN response to a field in VASP, 4 runs (100 to 101 atoms): 1,116 to 3,236 s each on 16 vCPUs (AMD EPYC, Intel Xeon).", "r²SCAN+rVV10 force constants in VASP, 4 runs (100 to 101 atoms): 520 to 1,169 s each on 16 vCPUs (AMD EPYC, Intel Xeon).", "r²SCAN+rVV10 elastic constants in VASP, 6 runs (100 to 101 atoms): 940 to 1,561 s each on 16 vCPUs (AMD EPYC).", "HSE06 levels in VASP, 4 runs (100 to 101 atoms): 239 to 316 s each on 16 vCPUs (AMD EPYC).", "r²SCAN optical spectrum in VASP, 4 runs (100 to 101 atoms): 632 to 1,323 s each on 16 vCPUs (AMD EPYC)."]}